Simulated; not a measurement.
{"formula": "Sc2Ni12Si7", "space_group": "P-3", "property": "relaxed structure and formation energy", "method": {"name": "r²SCAN", "program": "dft", "known_error": "On alloys and other crystals with few anions or none in our tests, it missed measured formation enthalpies by 0.05 eV per atom and volumes by 1.5% on average. Its competing phases and elements may have used any of our builds. Put on one zero, their energies agreed within 0.13 meV per atom in nine of ten, but about one magnetic run in fifty ended in another state."}, "notes": ["A learned potential took the relaxation's first steps, and DFT finished it. No distortion of lower symmetry was looked for, except any that an order of spins or orbitals brings, so the crystal may be unstable against one.", "The hull is built from a list of measured and predicted phases of these elements, in the same method. Most of those were relaxed by a learned potential and then loosely by DFT, which in a few left the potential's cell as it was.", "In our tests the cohesive energies of 22 transition metals missed by 0.4 eV per atom on average, and a compound carries its elements' errors in proportion.", "The states at the Fermi level are averaged over about 0.1 eV.", "A label such as Ni1 counts that element's sites, in the structure's order.", "The formation energy is relative to hcp Sc (ferromagnetic in r²SCAN, unlike the real metal; the moments lower that metal by about 40 meV per Sc atom), ferromagnetic fcc Ni and diamond Si.", "Our list of phases has no other structure of this formula, so none was compared."], "values": {"formation_energy_eV_per_atom": -0.654, "energy_above_hull_meV_per_atom": 12, "cohesive_energy_eV_per_atom": 5.25, "band_gap_eV": 0.0, "states_at_fermi_level_per_eV_per_atom": 0.29, "unenhanced_sommerfeld_coefficient_mJ_per_K2_per_mol_of_atoms": 0.68, "density_g_per_cm3": 6.43, "volume_Å3_per_atom": 12.18, "magnetic_order": "none", "dimensions_of_bonding": 3, "is_polar": false, "nearest_neighbours_Å": {"Ni–Si": 2.26, "Sc–Si": 2.8}, "neighbours": {"Sc": "6 Si (3 at 2.80 and 3 at 2.81 Å), 12 Ni at 2.92 to 3.24 Å and 2 Sc at 3.48 Å", "Ni1": "4 Si at 2.27 to 2.31 Å, 5 Ni at 2.58 to 2.62 Å and 3 Sc (1 at 2.92, 1 at 2.94 and 1 at 3.23 Å)", "Ni2": "4 Si at 2.26 to 2.32 Å and 7 Ni at 2.60 to 2.73 Å", "Si1": "6 Ni at 2.26 Å", "Si2": "7 Ni at 2.27 to 2.32 Å and 2 Sc at 2.80 and 2.81 Å"}, "shortest_distances_of_other_pairs_Å": {"Si–Si": 3.48}, "lowest_mixture_of_other_formulas": [{"formula": "Sc6Ni18Si11", "space_group": "Immm", "share_of_atoms": 0.417, "formation_energy_eV_per_atom": -0.768, "structure_is_from": "the Materials Project"}, {"formula": "Ni2Si", "space_group": "Pnma", "share_of_atoms": 0.321, "formation_energy_eV_per_atom": -0.529, "structure_is_from": "the Materials Project"}, {"formula": "ScNi6Si4", "space_group": "P-6m2", "share_of_atoms": 0.262, "formation_energy_eV_per_atom": -0.673, "structure_is_from": "Alexandria"}], "energy_above_that_mixture_meV_per_atom": 12}, "structure": {"cell": {"a": 9.22, "c": 3.476}, "sites": [["Sc", "2d", "1/3", "2/3", 0.2524], ["Ni", "6g", 0.0573, 0.4376, 0.7483], ["Ni", "6g", 0.1134, 0.2612, 0.2476], ["Si", "1a", 0, 0, 0], ["Si", "6g", 0.1193, 0.7093, 0.7501]], "relaxed_in": "r²SCAN", "before_relaxation": {"source": "a calculated one from the Alexandria database", "space_group": "P-3", "cell": {"a": 9.322, "c": 3.488}, "sites": [["Sc", "2d", "1/3", "2/3", 0.2534], ["Ni", "6g", 0.0578, 0.4381, 0.7483], ["Ni", "6g", 0.113, 0.2608, 0.2492], ["Si", "1a", 0, 0, 0], ["Si", "6g", 0.12, 0.7095, 0.7507]]}}, "notes_on_the_results": {"notes": ["The relaxed crystal is itself among the listed phases, one from Alexandria.", "No lower state came from starting with parallel spins."]}, "run_times": {"relaxation_and_ground_state": ["The learned potential PET-OMat, first guess at the structure, which DFT may not use (21 atoms): 8 s on 4 vCPUs (Intel Xeon).", "r²SCAN single point, 2 runs (21 atoms): 12 s (144 k-points, light settings) and 46 s (45 k-points, spin-polarised) on 4 vCPUs (AMD EPYC).", "r²SCAN single point, 3 runs (21 atoms): from 7 s to 21 s (both of those: 144 k-points, spin-polarised, light settings) on 16 vCPUs, summing to 43 s.", "r²SCAN relaxation (21 atoms, 176 k-points, 5 steps): 14 s on 16 vCPUs (Intel Xeon).", "r²SCAN single point with band energies (21 atoms, 192 k-points, bands at 189 k-points): 32 s on 16 vCPUs (Intel Xeon).", "Together these used 28 vCPU-minutes."]}}